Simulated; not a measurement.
{"formula": "Pd3Si", "space_group": "Pnma", "property": "relaxed structure and ground state", "method": {"name": "rev-vdW-DF2", "program": "VASP 6.6.1", "in_general": "The crystal is relaxed with density functional theory in VASP, a plane-wave PAW code, using rev-vdW-DF2, a nonlocal van der Waals functional, with spin. DFT starts from a learned potential's guess (PET-MAD or PET-OMat) where that lies near the starting structure, and from the starting structure too where the guess goes far. A few collinear magnetic orders are tried wherever a moment survives, and the relaxation keeps the starting symmetry unless such an order lowers it. All this is at 0 K, for perfectly ordered crystals, without zero-point energy, spin–orbit coupling or a Hubbard U. VASP gives the energies, forces and stresses, and our own optimiser moves the atoms and the cell, with the stress corrected for the finite cutoff."}, "values": {"volume_Å3_per_atom": 14.58, "density_g_per_cm3": 9.89, "formation_energy_eV_per_atom": -0.592, "band_gap_eV": 0.0, "magnetic_order": "none"}, "structure": {"cell": {"a": 5.784, "b": 7.592, "c": 5.312}, "sites": [["Pd", "4c", 0.005, 0.25, 0.0952], ["Pd", "8d", 0.1813, 0.0505, 0.6788], ["Si", "4c", 0.398, 0.25, 0.9712]], "relaxed_in": "rev-vdW-DF2", "starting_structure": "a calculated one from the Materials Project", "before_relaxation": {"space_group": "Pnma", "cell": {"a": 5.823, "b": 7.556, "c": 5.292}, "sites": [["Pd", "4c", 0.0054, 0.25, 0.0965], ["Pd", "8d", 0.1783, 0.0521, 0.6769], ["Si", "4c", 0.394, 0.25, 0.9701]]}}, "notes_on_the_results": {"notes": ["Relaxed Pd₃Si: space group Pnma, 16 atoms in the primitive cell, 14.58 Å³ per atom, 9.89 g/cm³", "Neighbours: Pd1 has 2 Si at 2.37 and 2.39 Å (121° apart) and 8 Pd at 2.79 to 2.95 Å. Pd2 has 3 Si (1 at 2.37, 1 at 2.51 and 1 at 2.58 Å) and 10 Pd at 2.79 to 3.03 Å. Si has 8 Pd at 2.37 to 2.58 Å. The shortest Si–Si distance is 3.73 Å.", "DFT ends in this structure both from the starting structure and from a learned potential's guess.", "Formation energy: −0.592 eV per atom, from fcc Pd (space group Fm-3m, ferromagnetic in rev-vdW-DF2, unlike the real metal) and Si (space group Fd-3m).", "Magnetism: no moments. No lower state came from starting with parallel spins.", "Band gap (rev-vdW-DF2): none, so it is a metal. Its electrons could fill whole bands, but these overlap the next by at least 0.70 eV. The density of states at the Fermi level, averaged over about 0.1 eV, is 0.21 per eV per atom."]}, "run_times": {"this_calculation": ["VASP, rev-vdW-DF2 single point, 6 runs (16 atoms): from 79 s (96 k-points, light settings) to 3.0 min (200 k-points) on 32 vCPUs, summing to 12 min.", "The learned potential PET-OMat, finite-difference Hessian to precondition DFT's relaxation, 3 runs (16 atoms): 8 to 13 s each on 4 vCPUs (AMD EPYC), summing to 30 s.", "VASP, rev-vdW-DF2 relaxation, 3 runs (16 atoms): from 3.0 min (36 k-points, 4 steps) to 14 min (80 k-points, 11 steps) on 32 vCPUs, summing to 23 min.", "VASP, rev-vdW-DF2 single point with band energies (16 atoms, 200 k-points, bands at 433 k-points): 14 min on 32 vCPUs (AMD EPYC).", "Together these used 27 vCPU-hours."]}}